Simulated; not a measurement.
{"series": "A free film of Hf0.5Zr0.5O2, 6 layers of cations thick, with 4 in each, at its crystal's own lattice, doped with 1 × (1 Ge for Hf) in the cell", "what_changes": "the phase and its face", "about": "These values are gathered from the members' own records, and the series may have further members that aren't given here. A pair of members is compared in the methods that have both. The methods disagree on it if two put it in opposite orders, each by more than any stated margin, and it's otherwise too close to tell if one is within that margin. Signs are counted likewise. A percentage is null where the mean size is within the margin. Agreement between methods doesn't show that they're right.", "quantities": [{"quantity": "the segregation energy from the middle to the top layer, in eV for each atom of the first-named dopant", "methods_and_checks": ["Single points, in VASP unless another code is named, on r²SCAN+rVV10 structures that the learned potential PET-MAD searched, at 0 K with static nuclei. One-shot HSE06 is HSE06's energy and levels on r²SCAN+rVV10's orbitals, without self-consistency. Each member is in the lowest form that was found to keep its phase and its dopants' depth, and their sites in those needn't be alike. r²SCAN+rVV10's segregation energies, against 4 estimated from annealed surfaces (Y in ZrO2 and Al2O3, Ca in MgO and Mg in Al2O3): 143% off on average (our mark is 50%), and 3 are too large in size; 4 of 4 have the right sign. This missed our marks. Their trends across dopants, and the solution energies, are unchecked. A search with twice the effort, from another seed, found a lower form, by over 0.05 eV a cell, in 3 of 35 of the dopants' depths that keep their phase. The largest gain was 1.05 eV a cell, or 70% of their mean solution energy."], "members": [{"member": "antipolar orthorhombic (Pbca), (001)", "note": "Its record lists doubts. Both faces are grooved, as each outer plane has only half of its cations, in ridges. The layers here are equal groups of cations in order of height, so the top one is the ridge and half of the plane under it, and the second has the rest of that plane and half of the next. The middle has that one's other half, so a dopant there can lie as near a face as one in the second layer. Depths count from halfway up the ridge.", "r²SCAN+rVV10": -2.069, "r²SCAN": -1.966, "PBEsol": -1.777, "LDA": -1.95, "one-shot HSE06": -1.943}, {"member": "monoclinic (P2₁/c), (-111)", "r²SCAN+rVV10": -0.724, "r²SCAN": -0.603, "PBEsol": -0.546, "LDA": -0.544, "one-shot HSE06": -0.481}, {"member": "monoclinic (P2₁/c), (001)", "note": "Its record lists doubts.", "r²SCAN+rVV10": -1.283, "r²SCAN": -1.286, "PBEsol": -1.359, "LDA": -1.468, "one-shot HSE06": -1.535}, {"member": "monoclinic (P2₁/c), (111)", "note": "Its record lists doubts.", "r²SCAN+rVV10": -0.912, "r²SCAN": -0.918, "PBEsol": -0.906, "LDA": -0.937, "one-shot HSE06": -1.053}, {"member": "polar orthorhombic (Pca2₁), (001), with 2 × (OH⁻ added on the polarisation's positive face and H⁺ added on its negative one)", "note": "Its record lists doubts. Its top is the polarisation's negative face."}, {"member": "polar orthorhombic (Pca2₁), (010)", "note": "Its record lists doubts.", "r²SCAN+rVV10": -0.636, "r²SCAN": -0.62, "PBEsol": -0.601, "LDA": -0.681, "one-shot HSE06": -0.763}, {"member": "polar orthorhombic (Pca2₁), (100)", "note": "The film leaves its phase with the dopants in the middle, so no value here counts from that. The undoped film may have such a lower form too, whether or not its own record has found one, so this doesn't show that the dopants cause it."}, {"member": "polar orthorhombic (Pca2₁), (111), with 1 × (OH⁻ added on the polarisation's positive face and H⁺ added on its negative one)", "note": "Its record lists doubts. Its top is the polarisation's negative face.", "r²SCAN+rVV10": -0.648, "r²SCAN": -0.643, "PBEsol": -0.577, "LDA": -0.586, "one-shot HSE06": -0.653}, {"member": "tetragonal (P4₂/nmc), (101)", "r²SCAN+rVV10": 0.039, "r²SCAN": 0.041, "PBEsol": 0.052, "LDA": 0.037, "one-shot HSE06": 0.048}], "agreement": {"margin": 0.03, "all methods": {"on_each_member's_sign": {"agree": 7, "disagree": 0}, "on_each_pair's_order": {"agree": 18, "disagree": 2, "too_close_to_tell": 1}}, "r²SCAN against r²SCAN+rVV10": {"on_each_member's_sign": {"agree": 7, "disagree": 0}, "on_each_pair's_order": {"agree": 18, "disagree": 1, "too_close_to_tell": 2}, "mean_difference": 0.034, "mean_absolute_difference_as_percent_of_the_mean_size": 4.1, "mean_absolute_difference_in_changes_between_members_as_percent_of_their_mean_size": 7.7}, "PBEsol against r²SCAN+rVV10": {"on_each_member's_sign": {"agree": 7, "disagree": 0}, "on_each_pair's_order": {"agree": 18, "disagree": 2, "too_close_to_tell": 1}, "mean_difference": 0.0741, "mean_absolute_difference_as_percent_of_the_mean_size": 10.6, "mean_absolute_difference_in_changes_between_members_as_percent_of_their_mean_size": 19.1}, "LDA against r²SCAN+rVV10": {"on_each_member's_sign": {"agree": 7, "disagree": 0}, "on_each_pair's_order": {"agree": 18, "disagree": 2, "too_close_to_tell": 1}, "mean_difference": 0.0149, "mean_absolute_difference_as_percent_of_the_mean_size": 9.8, "mean_absolute_difference_in_changes_between_members_as_percent_of_their_mean_size": 19.2}, "one-shot HSE06 against r²SCAN+rVV10": {"on_each_member's_sign": {"agree": 7, "disagree": 0}, "on_each_pair's_order": {"agree": 18, "disagree": 2, "too_close_to_tell": 1}, "mean_difference": -0.021, "mean_absolute_difference_as_percent_of_the_mean_size": 14.3, "mean_absolute_difference_in_changes_between_members_as_percent_of_their_mean_size": 27.3}}}, {"quantity": "the segregation energy from the middle to the second layer, in eV for each atom of the first-named dopant", "methods_and_checks": ["Single points, in VASP unless another code is named, on r²SCAN+rVV10 structures that the learned potential PET-MAD searched, at 0 K with static nuclei. One-shot HSE06 is HSE06's energy and levels on r²SCAN+rVV10's orbitals, without self-consistency. Each member is in the lowest form that was found to keep its phase and its dopants' depth, and their sites in those needn't be alike. r²SCAN+rVV10's segregation energies, against 4 estimated from annealed surfaces (Y in ZrO2 and Al2O3, Ca in MgO and Mg in Al2O3): 143% off on average (our mark is 50%), and 3 are too large in size; 4 of 4 have the right sign. This missed our marks. Their trends across dopants, and the solution energies, are unchecked. A search with twice the effort, from another seed, found a lower form, by over 0.05 eV a cell, in 3 of 35 of the dopants' depths that keep their phase. The largest gain was 1.05 eV a cell, or 70% of their mean solution energy."], "members": [{"member": "antipolar orthorhombic (Pbca), (001)", "note": "Its record lists doubts. Both faces are grooved, as each outer plane has only half of its cations, in ridges. The layers here are equal groups of cations in order of height, so the top one is the ridge and half of the plane under it, and the second has the rest of that plane and half of the next. The middle has that one's other half, so a dopant there can lie as near a face as one in the second layer. Depths count from halfway up the ridge.", "r²SCAN+rVV10": -1.124, "r²SCAN": -1.017, "PBEsol": -0.97, "LDA": -1.166, "one-shot HSE06": -1.059}, {"member": "monoclinic (P2₁/c), (-111)", "r²SCAN+rVV10": -0.042, "r²SCAN": -0.032, "PBEsol": -0.032, "LDA": -0.043, "one-shot HSE06": -0.031}, {"member": "monoclinic (P2₁/c), (001)", "note": "Its record lists doubts.", "r²SCAN+rVV10": -0.319, "r²SCAN": -0.327, "PBEsol": -0.412, "LDA": -0.435, "one-shot HSE06": -0.457}, {"member": "monoclinic (P2₁/c), (111)", "note": "Its record lists doubts.", "r²SCAN+rVV10": -0.436, "r²SCAN": -0.437, "PBEsol": -0.414, "LDA": -0.428, "one-shot HSE06": -0.449}, {"member": "polar orthorhombic (Pca2₁), (010)", "note": "Its record lists doubts.", "r²SCAN+rVV10": -0.458, "r²SCAN": -0.46, "PBEsol": -0.443, "LDA": -0.548, "one-shot HSE06": -0.56}, {"member": "polar orthorhombic (Pca2₁), (100)", "note": "The film leaves its phase with the dopants in the middle, so no value here counts from that. The undoped film may have such a lower form too, whether or not its own record has found one, so this doesn't show that the dopants cause it."}, {"member": "tetragonal (P4₂/nmc), (101)", "r²SCAN+rVV10": 0.032, "r²SCAN": 0.004, "PBEsol": 0.01, "LDA": 0.069, "one-shot HSE06": -0.042}], "agreement": {"margin": 0.03, "all methods": {"on_each_member's_sign": {"agree": 5, "disagree": 1}, "on_each_pair's_order": {"agree": 12, "disagree": 0, "too_close_to_tell": 3}}, "r²SCAN against r²SCAN+rVV10": {"on_each_member's_sign": {"agree": 5, "disagree": 0, "too_close_to_tell": 1}, "on_each_pair's_order": {"agree": 14, "disagree": 0, "too_close_to_tell": 1}, "mean_difference": 0.013, "mean_absolute_difference_as_percent_of_the_mean_size": 6.5, "mean_absolute_difference_in_changes_between_members_as_percent_of_their_mean_size": 10.2}, "PBEsol against r²SCAN+rVV10": {"on_each_member's_sign": {"agree": 5, "disagree": 0, "too_close_to_tell": 1}, "on_each_pair's_order": {"agree": 13, "disagree": 0, "too_close_to_tell": 2}, "mean_difference": 0.0143, "mean_absolute_difference_as_percent_of_the_mean_size": 13.1, "mean_absolute_difference_in_changes_between_members_as_percent_of_their_mean_size": 19.2}, "LDA against r²SCAN+rVV10": {"on_each_member's_sign": {"agree": 6, "disagree": 0}, "on_each_pair's_order": {"agree": 13, "disagree": 0, "too_close_to_tell": 2}, "mean_difference": -0.034, "mean_absolute_difference_as_percent_of_the_mean_size": 12.2, "mean_absolute_difference_in_changes_between_members_as_percent_of_their_mean_size": 15.4}, "one-shot HSE06 against r²SCAN+rVV10": {"on_each_member's_sign": {"agree": 5, "disagree": 1}, "on_each_pair's_order": {"agree": 12, "disagree": 0, "too_close_to_tell": 3}, "mean_difference": -0.0418, "mean_absolute_difference_as_percent_of_the_mean_size": 16.7, "mean_absolute_difference_in_changes_between_members_as_percent_of_their_mean_size": 19.8}}}, {"quantity": "the segregation energy from the second to the top layer, in eV for each atom of the first-named dopant", "methods_and_checks": ["Single points, in VASP unless another code is named, on r²SCAN+rVV10 structures that the learned potential PET-MAD searched, at 0 K with static nuclei. One-shot HSE06 is HSE06's energy and levels on r²SCAN+rVV10's orbitals, without self-consistency. Each member is in the lowest form that was found to keep its phase and its dopants' depth, and their sites in those needn't be alike. r²SCAN+rVV10's segregation energies, against 4 estimated from annealed surfaces (Y in ZrO2 and Al2O3, Ca in MgO and Mg in Al2O3): 143% off on average (our mark is 50%), and 3 are too large in size; 4 of 4 have the right sign. This missed our marks. Their trends across dopants, and the solution energies, are unchecked. A search with twice the effort, from another seed, found a lower form, by over 0.05 eV a cell, in 3 of 35 of the dopants' depths that keep their phase. The largest gain was 1.05 eV a cell, or 70% of their mean solution energy."], "members": [{"member": "antipolar orthorhombic (Pbca), (001)", "note": "Its record lists doubts. Both faces are grooved, as each outer plane has only half of its cations, in ridges. The layers here are equal groups of cations in order of height, so the top one is the ridge and half of the plane under it, and the second has the rest of that plane and half of the next. The middle has that one's other half, so a dopant there can lie as near a face as one in the second layer. Depths count from halfway up the ridge.", "r²SCAN+rVV10": -0.945, "r²SCAN": -0.949, "PBEsol": -0.807, "LDA": -0.784, "one-shot HSE06": -0.884}, {"member": "monoclinic (P2₁/c), (-111)", "r²SCAN+rVV10": -0.682, "r²SCAN": -0.571, "PBEsol": -0.514, "LDA": -0.501, "one-shot HSE06": -0.451}, {"member": "monoclinic (P2₁/c), (001)", "note": "Its record lists doubts.", "r²SCAN+rVV10": -0.964, "r²SCAN": -0.958, "PBEsol": -0.947, "LDA": -1.033, "one-shot HSE06": -1.078}, {"member": "monoclinic (P2₁/c), (111)", "note": "Its record lists doubts.", "r²SCAN+rVV10": -0.476, "r²SCAN": -0.482, "PBEsol": -0.492, "LDA": -0.508, "one-shot HSE06": -0.604}, {"member": "polar orthorhombic (Pca2₁), (010)", "note": "Its record lists doubts.", "r²SCAN+rVV10": -0.179, "r²SCAN": -0.159, "PBEsol": -0.158, "LDA": -0.133, "one-shot HSE06": -0.202}, {"member": "polar orthorhombic (Pca2₁), (100)", "note": "The film leaves its phase with the dopants in the middle, so no value here counts from that. The undoped film may have such a lower form too, whether or not its own record has found one, so this doesn't show that the dopants cause it.", "r²SCAN+rVV10": -0.503, "r²SCAN": -0.495, "PBEsol": -0.464, "LDA": -0.454, "one-shot HSE06": -0.499}, {"member": "tetragonal (P4₂/nmc), (101)", "r²SCAN+rVV10": 0.007, "r²SCAN": 0.037, "PBEsol": 0.042, "LDA": -0.031, "one-shot HSE06": 0.09}], "agreement": {"margin": 0.03, "all methods": {"on_each_member's_sign": {"agree": 6, "disagree": 1}, "on_each_pair's_order": {"agree": 17, "disagree": 2, "too_close_to_tell": 2}}, "r²SCAN against r²SCAN+rVV10": {"on_each_member's_sign": {"agree": 6, "disagree": 0, "too_close_to_tell": 1}, "on_each_pair's_order": {"agree": 19, "disagree": 0, "too_close_to_tell": 2}, "mean_difference": 0.0236, "mean_absolute_difference_as_percent_of_the_mean_size": 4.9, "mean_absolute_difference_in_changes_between_members_as_percent_of_their_mean_size": 9.3}, "PBEsol against r²SCAN+rVV10": {"on_each_member's_sign": {"agree": 6, "disagree": 0, "too_close_to_tell": 1}, "on_each_pair's_order": {"agree": 18, "disagree": 0, "too_close_to_tell": 3}, "mean_difference": 0.0574, "mean_absolute_difference_as_percent_of_the_mean_size": 11.6, "mean_absolute_difference_in_changes_between_members_as_percent_of_their_mean_size": 17.5}, "LDA against r²SCAN+rVV10": {"on_each_member's_sign": {"agree": 6, "disagree": 0, "too_close_to_tell": 1}, "on_each_pair's_order": {"agree": 18, "disagree": 0, "too_close_to_tell": 3}, "mean_difference": 0.0426, "mean_absolute_difference_as_percent_of_the_mean_size": 15.3, "mean_absolute_difference_in_changes_between_members_as_percent_of_their_mean_size": 26.4}, "one-shot HSE06 against r²SCAN+rVV10": {"on_each_member's_sign": {"agree": 6, "disagree": 0, "too_close_to_tell": 1}, "on_each_pair's_order": {"agree": 17, "disagree": 2, "too_close_to_tell": 2}, "mean_difference": 0.0163, "mean_absolute_difference_as_percent_of_the_mean_size": 17.1, "mean_absolute_difference_in_changes_between_members_as_percent_of_their_mean_size": 33.4}}}, {"quantity": "the solution energy in the middle, against the dopants' and the host's own compounds, in eV for each atom of the first-named dopant", "methods_and_checks": ["Single points, in VASP unless another code is named, on r²SCAN+rVV10 structures that the learned potential PET-MAD searched, at 0 K with static nuclei. One-shot HSE06 is HSE06's energy and levels on r²SCAN+rVV10's orbitals, without self-consistency. Each member is in the lowest form that was found to keep its phase and its dopants' depth, and their sites in those needn't be alike. r²SCAN+rVV10's segregation energies, against 4 estimated from annealed surfaces (Y in ZrO2 and Al2O3, Ca in MgO and Mg in Al2O3): 143% off on average (our mark is 50%), and 3 are too large in size; 4 of 4 have the right sign. This missed our marks. Their trends across dopants, and the solution energies, are unchecked. A search with twice the effort, from another seed, found a lower form, by over 0.05 eV a cell, in 3 of 35 of the dopants' depths that keep their phase. The largest gain was 1.05 eV a cell, or 70% of their mean solution energy."], "members": [{"member": "antipolar orthorhombic (Pbca), (001)", "note": "Its record lists doubts. Both faces are grooved, as each outer plane has only half of its cations, in ridges. The layers here are equal groups of cations in order of height, so the top one is the ridge and half of the plane under it, and the second has the rest of that plane and half of the next. The middle has that one's other half, so a dopant there can lie as near a face as one in the second layer. Depths count from halfway up the ridge.", "r²SCAN+rVV10": 1.43, "r²SCAN": 1.387, "PBEsol": 1.242, "LDA": 1.379, "one-shot HSE06": 1.433}, {"member": "monoclinic (P2₁/c), (-111)", "r²SCAN+rVV10": 1.172, "r²SCAN": 1.136, "PBEsol": 1.026, "LDA": 1.083, "one-shot HSE06": 1.132}, {"member": "monoclinic (P2₁/c), (001)", "note": "Its record lists doubts.", "r²SCAN+rVV10": 0.641, "r²SCAN": 0.599, "PBEsol": 0.553, "LDA": 0.702, "one-shot HSE06": 0.633}, {"member": "monoclinic (P2₁/c), (111)", "note": "Its record lists doubts.", "r²SCAN+rVV10": 1.132, "r²SCAN": 1.102, "PBEsol": 1.031, "LDA": 1.118, "one-shot HSE06": 1.128}, {"member": "polar orthorhombic (Pca2₁), (001), with 2 × (OH⁻ added on the polarisation's positive face and H⁺ added on its negative one)", "note": "Its record lists doubts. Its top is the polarisation's negative face.", "r²SCAN+rVV10": 0.8, "r²SCAN": 0.723, "PBEsol": 0.649, "LDA": 0.774, "one-shot HSE06": 0.7}, {"member": "polar orthorhombic (Pca2₁), (010)", "note": "Its record lists doubts.", "r²SCAN+rVV10": 0.336, "r²SCAN": 0.284, "PBEsol": 0.277, "LDA": 0.44, "one-shot HSE06": 0.364}, {"member": "polar orthorhombic (Pca2₁), (100)", "note": "The film leaves its phase with the dopants in the middle, so no value here counts from that. The undoped film may have such a lower form too, whether or not its own record has found one, so this doesn't show that the dopants cause it."}, {"member": "polar orthorhombic (Pca2₁), (111), with 1 × (OH⁻ added on the polarisation's positive face and H⁺ added on its negative one)", "note": "Its record lists doubts. Its top is the polarisation's negative face.", "r²SCAN+rVV10": 1.173, "r²SCAN": 1.116, "PBEsol": 1.021, "LDA": 1.13, "one-shot HSE06": 1.117}, {"member": "tetragonal (P4₂/nmc), (101)", "r²SCAN+rVV10": 0.154, "r²SCAN": 0.109, "PBEsol": 0.045, "LDA": 0.152, "one-shot HSE06": 0.104}], "agreement": {"margin": 0.03, "all methods": {"on_each_member's_sign": {"agree": 8, "disagree": 0}, "on_each_pair's_order": {"agree": 25, "disagree": 1, "too_close_to_tell": 2}}, "r²SCAN against r²SCAN+rVV10": {"on_each_member's_sign": {"agree": 8, "disagree": 0}, "on_each_pair's_order": {"agree": 26, "disagree": 0, "too_close_to_tell": 2}, "mean_difference": -0.0477, "mean_absolute_difference_as_percent_of_the_mean_size": 5.6, "mean_absolute_difference_in_changes_between_members_as_percent_of_their_mean_size": 3.1}, "PBEsol against r²SCAN+rVV10": {"on_each_member's_sign": {"agree": 8, "disagree": 0}, "on_each_pair's_order": {"agree": 25, "disagree": 0, "too_close_to_tell": 3}, "mean_difference": -0.124, "mean_absolute_difference_as_percent_of_the_mean_size": 14.5, "mean_absolute_difference_in_changes_between_members_as_percent_of_their_mean_size": 9.4}, "LDA against r²SCAN+rVV10": {"on_each_member's_sign": {"agree": 8, "disagree": 0}, "on_each_pair's_order": {"agree": 25, "disagree": 1, "too_close_to_tell": 2}, "mean_difference": -0.0075, "mean_absolute_difference_as_percent_of_the_mean_size": 5.7, "mean_absolute_difference_in_changes_between_members_as_percent_of_their_mean_size": 13.6}, "one-shot HSE06 against r²SCAN+rVV10": {"on_each_member's_sign": {"agree": 8, "disagree": 0}, "on_each_pair's_order": {"agree": 25, "disagree": 0, "too_close_to_tell": 3}, "mean_difference": -0.0284, "mean_absolute_difference_as_percent_of_the_mean_size": 4.2, "mean_absolute_difference_in_changes_between_members_as_percent_of_their_mean_size": 9.0}}}, {"quantity": "the solution energy in the top layer, against the dopants' and the host's own compounds, in eV for each atom of the first-named dopant", "methods_and_checks": ["Single points, in VASP unless another code is named, on r²SCAN+rVV10 structures that the learned potential PET-MAD searched, at 0 K with static nuclei. One-shot HSE06 is HSE06's energy and levels on r²SCAN+rVV10's orbitals, without self-consistency. Each member is in the lowest form that was found to keep its phase and its dopants' depth, and their sites in those needn't be alike. r²SCAN+rVV10's segregation energies, against 4 estimated from annealed surfaces (Y in ZrO2 and Al2O3, Ca in MgO and Mg in Al2O3): 143% off on average (our mark is 50%), and 3 are too large in size; 4 of 4 have the right sign. This missed our marks. Their trends across dopants, and the solution energies, are unchecked. A search with twice the effort, from another seed, found a lower form, by over 0.05 eV a cell, in 3 of 35 of the dopants' depths that keep their phase. The largest gain was 1.05 eV a cell, or 70% of their mean solution energy."], "members": [{"member": "antipolar orthorhombic (Pbca), (001)", "note": "Its record lists doubts. Both faces are grooved, as each outer plane has only half of its cations, in ridges. The layers here are equal groups of cations in order of height, so the top one is the ridge and half of the plane under it, and the second has the rest of that plane and half of the next. The middle has that one's other half, so a dopant there can lie as near a face as one in the second layer. Depths count from halfway up the ridge.", "r²SCAN+rVV10": -0.639, "r²SCAN": -0.579, "PBEsol": -0.535, "LDA": -0.571, "one-shot HSE06": -0.51}, {"member": "monoclinic (P2₁/c), (-111)", "r²SCAN+rVV10": 0.448, "r²SCAN": 0.532, "PBEsol": 0.48, "LDA": 0.539, "one-shot HSE06": 0.651}, {"member": "monoclinic (P2₁/c), (001)", "note": "Its record lists doubts.", "r²SCAN+rVV10": -0.642, "r²SCAN": -0.686, "PBEsol": -0.807, "LDA": -0.766, "one-shot HSE06": -0.902}, {"member": "monoclinic (P2₁/c), (111)", "note": "Its record lists doubts.", "r²SCAN+rVV10": 0.22, "r²SCAN": 0.183, "PBEsol": 0.125, "LDA": 0.181, "one-shot HSE06": 0.075}, {"member": "polar orthorhombic (Pca2₁), (001), with 2 × (OH⁻ added on the polarisation's positive face and H⁺ added on its negative one)", "note": "Its record lists doubts. Its top is the polarisation's negative face."}, {"member": "polar orthorhombic (Pca2₁), (010)", "note": "Its record lists doubts.", "r²SCAN+rVV10": -0.301, "r²SCAN": -0.336, "PBEsol": -0.324, "LDA": -0.24, "one-shot HSE06": -0.399}, {"member": "polar orthorhombic (Pca2₁), (100)", "note": "The film leaves its phase with the dopants in the middle, so no value here counts from that. The undoped film may have such a lower form too, whether or not its own record has found one, so this doesn't show that the dopants cause it.", "r²SCAN+rVV10": -0.571, "r²SCAN": -0.608, "PBEsol": -0.532, "LDA": -0.388, "one-shot HSE06": -0.595}, {"member": "polar orthorhombic (Pca2₁), (111), with 1 × (OH⁻ added on the polarisation's positive face and H⁺ added on its negative one)", "note": "Its record lists doubts. Its top is the polarisation's negative face.", "r²SCAN+rVV10": 0.525, "r²SCAN": 0.473, "PBEsol": 0.445, "LDA": 0.544, "one-shot HSE06": 0.464}, {"member": "tetragonal (P4₂/nmc), (101)", "r²SCAN+rVV10": 0.193, "r²SCAN": 0.15, "PBEsol": 0.097, "LDA": 0.189, "one-shot HSE06": 0.152}], "agreement": {"margin": 0.03, "all methods": {"on_each_member's_sign": {"agree": 8, "disagree": 0}, "on_each_pair's_order": {"agree": 24, "disagree": 3, "too_close_to_tell": 1}}, "r²SCAN against r²SCAN+rVV10": {"on_each_member's_sign": {"agree": 8, "disagree": 0}, "on_each_pair's_order": {"agree": 24, "disagree": 1, "too_close_to_tell": 3}, "mean_difference": -0.013, "mean_absolute_difference_as_percent_of_the_mean_size": 11.1, "mean_absolute_difference_in_changes_between_members_as_percent_of_their_mean_size": 9.1}, "PBEsol against r²SCAN+rVV10": {"on_each_member's_sign": {"agree": 8, "disagree": 0}, "on_each_pair's_order": {"agree": 24, "disagree": 1, "too_close_to_tell": 3}, "mean_difference": -0.0355, "mean_absolute_difference_as_percent_of_the_mean_size": 17.9, "mean_absolute_difference_in_changes_between_members_as_percent_of_their_mean_size": 18.2}, "LDA against r²SCAN+rVV10": {"on_each_member's_sign": {"agree": 8, "disagree": 0}, "on_each_pair's_order": {"agree": 25, "disagree": 0, "too_close_to_tell": 3}, "mean_difference": 0.0319, "mean_absolute_difference_as_percent_of_the_mean_size": 16.6, "mean_absolute_difference_in_changes_between_members_as_percent_of_their_mean_size": 18.6}, "one-shot HSE06 against r²SCAN+rVV10": {"on_each_member's_sign": {"agree": 8, "disagree": 0}, "on_each_pair's_order": {"agree": 24, "disagree": 2, "too_close_to_tell": 2}, "mean_difference": -0.0371, "mean_absolute_difference_as_percent_of_the_mean_size": 27.2, "mean_absolute_difference_in_changes_between_members_as_percent_of_their_mean_size": 29.5}}}, {"quantity": "the change in the top's vacuum level over the bottom's, with the dopants in the top layer, in eV", "methods_and_checks": [{"for": ["antipolar orthorhombic (Pbca), (001)", "monoclinic (P2₁/c), (-111)", "monoclinic (P2₁/c), (001)", "monoclinic (P2₁/c), (111)", "polar orthorhombic (Pca2₁), (010)", "polar orthorhombic (Pca2₁), (100)", "tetragonal (P4₂/nmc), (101)"], "about": "Single points, in VASP unless another code is named, on r²SCAN+rVV10 structures that the learned potential PET-MAD searched, at 0 K with static nuclei. One-shot HSE06 is HSE06's energy and levels on r²SCAN+rVV10's orbitals, without self-consistency. Each member is in the lowest form that was found to keep its phase and its dopants' depth, and their sites in those needn't be alike. It hasn't been checked against measurements. A search with twice the effort, from another seed, found a lower form, by over 0.05 eV a cell, in 3 of 35 of the dopants' depths that keep their phase. The largest gain was 1.05 eV a cell, or 70% of their mean solution energy. A doped film often has several nearly tied forms, and which is lowest can change the vacuum's step by 1 eV, or as much as its whole size."}, {"for": ["polar orthorhombic (Pca2₁), (001), with 2 × (OH⁻ added on the polarisation's positive face and H⁺ added on its negative one)", "polar orthorhombic (Pca2₁), (111), with 1 × (OH⁻ added on the polarisation's positive face and H⁺ added on its negative one)"], "about": "Single points, in VASP unless another code is named, on r²SCAN+rVV10 structures that the learned potential PET-MAD searched, at 0 K with static nuclei. One-shot HSE06 is HSE06's energy and levels on r²SCAN+rVV10's orbitals, without self-consistency. Each member is in the lowest form that was found to keep its phase and its dopants' depth, and their sites in those needn't be alike. It hasn't been checked against measurements. A search with twice the effort, from another seed, found a lower form, by over 0.05 eV a cell, in 3 of 35 of the dopants' depths that keep their phase. The largest gain was 1.05 eV a cell, or 70% of their mean solution energy. With hydrogen on the faces, the levels depend on which of several nearly tied arrangements is lowest. In 33 of our first 94 watered films with several forms, those within 0.1 eV of each other differed by over 0.5 eV in the vacuum's step, and by up to 1.9 eV, or 30% of an ionisation energy. A doped film often has several nearly tied forms, and which is lowest can change the vacuum's step by 1 eV, or as much as its whole size."}], "members": [{"member": "antipolar orthorhombic (Pbca), (001)", "note": "Its record lists doubts. Both faces are grooved, as each outer plane has only half of its cations, in ridges. The layers here are equal groups of cations in order of height, so the top one is the ridge and half of the plane under it, and the second has the rest of that plane and half of the next. The middle has that one's other half, so a dopant there can lie as near a face as one in the second layer. Depths count from halfway up the ridge.", "r²SCAN+rVV10": -1.22, "r²SCAN": -1.23, "PBEsol": -1.13, "LDA": -1.13}, {"member": "monoclinic (P2₁/c), (-111)", "r²SCAN+rVV10": -0.2, "r²SCAN": -0.2, "PBEsol": -0.17, "LDA": -0.18}, {"member": "monoclinic (P2₁/c), (001)", "note": "Its record lists doubts. "}, {"member": "monoclinic (P2₁/c), (111)", "note": "Its record lists doubts.", "r²SCAN+rVV10": 0.39, "r²SCAN": 0.4, "PBEsol": 0.37, "LDA": 0.37}, {"member": "polar orthorhombic (Pca2₁), (001), with 2 × (OH⁻ added on the polarisation's positive face and H⁺ added on its negative one)", "note": "Its record lists doubts. Its top is the polarisation's negative face."}, {"member": "polar orthorhombic (Pca2₁), (010)", "note": "Its record lists doubts.", "r²SCAN+rVV10": -0.25, "r²SCAN": -0.24, "PBEsol": -0.23, "LDA": -0.23}, {"member": "polar orthorhombic (Pca2₁), (100)", "note": "The film leaves its phase with the dopants in the middle, so no value here counts from that. The undoped film may have such a lower form too, whether or not its own record has found one, so this doesn't show that the dopants cause it.", "r²SCAN+rVV10": -0.07, "r²SCAN": -0.07, "PBEsol": -0.07, "LDA": -0.07}, {"member": "polar orthorhombic (Pca2₁), (111), with 1 × (OH⁻ added on the polarisation's positive face and H⁺ added on its negative one)", "note": "Its record lists doubts. Its top is the polarisation's negative face.", "r²SCAN+rVV10": 0.05, "r²SCAN": 0.05, "PBEsol": 0.03, "LDA": 0.03}, {"member": "tetragonal (P4₂/nmc), (101)", "r²SCAN+rVV10": -0.01, "r²SCAN": -0.01, "PBEsol": -0.01, "LDA": -0.02}]}, {"quantity": "the segregation energy from the middle to the bottom layer, in eV for each atom of the first-named dopant", "methods_and_checks": ["Single points, in VASP unless another code is named, on r²SCAN+rVV10 structures that the learned potential PET-MAD searched, at 0 K with static nuclei. One-shot HSE06 is HSE06's energy and levels on r²SCAN+rVV10's orbitals, without self-consistency. Each member is in the lowest form that was found to keep its phase and its dopants' depth, and their sites in those needn't be alike. r²SCAN+rVV10's segregation energies, against 4 estimated from annealed surfaces (Y in ZrO2 and Al2O3, Ca in MgO and Mg in Al2O3): 143% off on average (our mark is 50%), and 3 are too large in size; 4 of 4 have the right sign. This missed our marks. Their trends across dopants, and the solution energies, are unchecked. A search with twice the effort, from another seed, found a lower form, by over 0.05 eV a cell, in 3 of 35 of the dopants' depths that keep their phase. The largest gain was 1.05 eV a cell, or 70% of their mean solution energy."], "members": [{"member": "polar orthorhombic (Pca2₁), (001), with 2 × (OH⁻ added on the polarisation's positive face and H⁺ added on its negative one)", "note": "Its record lists doubts. Its top is the polarisation's negative face.", "r²SCAN+rVV10": -1.209, "r²SCAN": -1.133, "PBEsol": -1.064, "LDA": -1.133, "one-shot HSE06": -1.061}, {"member": "polar orthorhombic (Pca2₁), (111), with 1 × (OH⁻ added on the polarisation's positive face and H⁺ added on its negative one)", "note": "Its record lists doubts. Its top is the polarisation's negative face.", "r²SCAN+rVV10": -0.747, "r²SCAN": -0.745, "PBEsol": -0.746, "LDA": -0.75, "one-shot HSE06": -0.808}], "agreement": {"margin": 0.03, "all methods": {"on_each_member's_sign": {"agree": 2, "disagree": 0}, "on_each_pair's_order": {"agree": 1, "disagree": 0}}, "r²SCAN against r²SCAN+rVV10": {"on_each_member's_sign": {"agree": 2, "disagree": 0}, "on_each_pair's_order": {"agree": 1, "disagree": 0}, "mean_difference": 0.039, "mean_absolute_difference_as_percent_of_the_mean_size": 4.0, "mean_absolute_difference_in_changes_between_members_as_percent_of_their_mean_size": 16.0}, "PBEsol against r²SCAN+rVV10": {"on_each_member's_sign": {"agree": 2, "disagree": 0}, "on_each_pair's_order": {"agree": 1, "disagree": 0}, "mean_difference": 0.073, "mean_absolute_difference_as_percent_of_the_mean_size": 7.5, "mean_absolute_difference_in_changes_between_members_as_percent_of_their_mean_size": 31.2}, "LDA against r²SCAN+rVV10": {"on_each_member's_sign": {"agree": 2, "disagree": 0}, "on_each_pair's_order": {"agree": 1, "disagree": 0}, "mean_difference": 0.0365, "mean_absolute_difference_as_percent_of_the_mean_size": 4.0, "mean_absolute_difference_in_changes_between_members_as_percent_of_their_mean_size": 17.1}, "one-shot HSE06 against r²SCAN+rVV10": {"on_each_member's_sign": {"agree": 2, "disagree": 0}, "on_each_pair's_order": {"agree": 1, "disagree": 0}, "mean_difference": 0.0435, "mean_absolute_difference_as_percent_of_the_mean_size": 10.7, "mean_absolute_difference_in_changes_between_members_as_percent_of_their_mean_size": 45.2}}}]}